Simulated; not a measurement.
{"title": "The resistivity that dilute Re adds to Al", "method": "Plane-wave PAW DFT in our DFT code, at 570 eV with a Fermi–Dirac smearing of 0.1 eV. In a small cell of 64 sites, r²SCAN relaxed each defect from one or more shaken starts with no symmetry, and the lowest end was searched for lower electronic and magnetic states in each functional but LAK, which is run without spin, and only where r²SCAN finds no moment. A moment that gains under 0.01 eV is dropped. That form, and up to two within 0.2 eV of it, were then relaxed with their symmetry held in a large cell of 216 sites at the crystal's own lattice, which chose between them. The resistivity is that of a lone defect in the infinite metal, to all orders in the large cell's self-consistent potential (on 4×4×4 k-points), and is averaged over its equivalent sites and orientations. One at.% is one defect for each 100 of the crystal's atoms. PBEsol, RPBE and LAK take the same structure, scaled to their own volume of the crystal. It's the cold, dilute limit, with no phonons, clusters or Kondo effect, and with no spin–orbit coupling unless that is named.", "our tests": "In our r²SCAN tests on about ten symmetric defects in six good metals, a denser mesh or a smearing of 0.04 eV changed the resistivity by at most 2%, and a cell of half the size by at most 4% (or 5% for one very weak scatterer). On 28 impurities' places, about twice as many fresh starts of the same kinds found nothing lower by more than about 0.01 eV, but other kinds of start often did. The functionals' spread is no bound on the error. Where H, B, C, N, O, F, P, S, Cl or Ar stands for a host atom, it was also searched from farther off that site. That found a lower form or pair at about one site in five, as their records say. Other guests had that search only in a few roomy hosts. About 600 of the searched sites also had a wider search in VASP, which led to a still lower form or pair at about 4% of them, so some of the rest probably have one too.", "lab check": "This method passed its lab check on elemental metals. The main method differed from the measured residual resistivities of 67 solutes and vacancies, in 12 elemental metals, by 30% on average, where our limit for passing is 35%. The 6 vacancies were off by a factor of 1.6 on average (5 too high), and the 12 solutes in cobalt by a factor of 1.6 on average (11 too low). The worst was a magnetic solute, too low by a factor of 4.9 in r²SCAN, but within a quarter in three other functionals. The main method differed from 6 less certain values, among them Ru's only two, by a factor of 2.3 on average. We found no measurement for Rh, Ir or a compound.", "host": {"formula": "Al", "structure": "fcc", "space group": "Fm-3m (225)", "a, b and c in r²SCAN, Å": [3.995, 3.995, 3.995]}, "defects": [{"defect": "Re on the Al site", "the added resistivity in the dilute limit, in µΩ·cm per at.%, as a mean over directions": {"r²SCAN": 7.53, "PBEsol": 7.12, "RPBE": 7.09, "LAK": 7.93}, "the methods' range, as % of their mean": 11, "that resistivity from the small cell, in r²SCAN": {"relaxed": 7.48, "with the host's atoms left on their sites": 7.53, "relaxed, with spin–orbit coupling": 7.45}, "the relaxed defect, in r²SCAN": {"nearest atoms' distances from it, Å (and those of their sites in the perfect crystal)": ["12 Al at 2.75 (2.83)"], "largest move of a host atom, Å": 0.07, "swelling of the crystal at a fixed number of sites, Å³, from the stress": -6.5}, "search": {"starts": 1}}], "series": ["The resistivity of Re in place of an atom in conductors for wiring", "The resistivity of foreign atoms on the Al site of Al"], "structures, in r²SCAN": {"crystal": {"primitive vectors, Å": [[0.0, 1.9977, 1.9977], [1.9977, 0.0, 1.9977], [1.9977, 1.9977, 0.0]], "atoms, Å": ["Al 0 0 0"], "supercell, in primitive vectors": [[6, 0, 0], [0, 6, 0], [0, 0, 6]]}, "Re on the Al site": {"place in the crystal, Å": [0.0, 0.0, 0.0], "nearest atoms, from there": ["Re 0 0 0", "Al 1.948 1.948 0", "Al -1.948 -1.948 0", "Al 1.948 0 1.948", "Al 0 -1.948 1.948", "Al -1.948 0 -1.948", "Al 0 1.948 -1.948", "Al 0 1.948 1.948", "Al -1.948 0 1.948", "Al -1.948 1.948 0", "Al 0 -1.948 -1.948", "Al 1.948 0 -1.948", "Al 1.948 -1.948 0", "Al 0 0 4.035", "Al 0 4.035 0", "Al -4.035 0 0", "Al 4.035 0 0", "Al 0 -4.035 0", "Al 0 0 -4.035"]}}, "run_times": ["r²SCAN relaxation of the perfect crystal in our DFT code (1 atoms): 3 s on 8 vCPUs (AMD EPYC).", "r²SCAN relaxations from several starts, without symmetry, in our DFT code (64 atoms): 105 s on 16 vCPUs (AMD EPYC).", "r²SCAN search for lower electronic states in our DFT code (64 atoms): 67 s on 16 vCPUs (Intel Xeon 6975P-C).", "PBEsol stresses of the perfect crystal, for its volume, in our DFT code (1 atoms): 5 s on 8 vCPUs (AMD EPYC).", "PBEsol search for lower electronic states in our DFT code (64 atoms): 57 s on 16 vCPUs (Intel Xeon 6975P-C).", "RPBE stresses of the perfect crystal, for its volume, in our DFT code (1 atoms): 6 s on 8 vCPUs (AMD EPYC).", "RPBE search for lower electronic states in our DFT code (64 atoms): 53 s on 16 vCPUs (Intel Xeon Platinum 8488C).", "r²SCAN relaxation in our DFT code (216 atoms): 67 s on 16 vCPUs (AMD EPYC 9755).", "r²SCAN residual resistivity in our DFT code, 3 runs (64 to 216 atoms): 31 to 322 s each on 16 vCPUs (AMD EPYC 9755, Intel Xeon 6975P-C, Intel Xeon Platinum 8375C).", "PBEsol residual resistivity in our DFT code (216 atoms): 191 s on 16 vCPUs (Intel Xeon 6975P-C).", "RPBE residual resistivity in our DFT code (216 atoms): 257 s on 16 vCPUs (Intel Xeon 6975P-C).", "LAK stresses of the perfect crystal, for its volume, in our DFT code (1 atoms): 6 s on 8 vCPUs (AMD EPYC).", "LAK residual resistivity in our DFT code (216 atoms): 274 s on 16 vCPUs (Intel Xeon).", "r²SCAN+SOC residual resistivity in our DFT code (64 atoms): 213 s on 16 vCPUs (Intel Xeon 6975P-C).", "r²SCAN single point on the perfect supercell in our DFT code, 2 runs (64 to 216 atoms): 6 to 13 s each on 16 vCPUs (AMD EPYC).", "PBEsol single point on the perfect supercell in our DFT code (216 atoms): 13 s on 16 vCPUs (AMD EPYC).", "RPBE single point on the perfect supercell in our DFT code (216 atoms): 14 s on 16 vCPUs (AMD EPYC).", "r²SCAN stresses of the perfect crystal, for its volume, in our DFT code (1 atoms): 4 s on 8 vCPUs (AMD EPYC)."]}